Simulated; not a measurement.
{"formula": "Li2SrSiO4", "space_group": "P3_121", "property": "band gap under pressure", "method": {"name": "r²SCAN, from cells of slightly less and more volume with the shape and atoms relaxed, at 0 K", "program": "dft", "known_error": "In our tests of r²SCAN on nine mostly stiff crystals without moments, the gap's dE/d ln V was on average 1.0 eV from the measured one and its dE/dP 7 meV per GPa, though a soft crystal's error per GPa can be many times that."}, "notes": ["The remaining notes are on the crystal's structure and ground state.", "The gap in r²SCAN is typically 20 to 30% too narrow, by our tests."], "structure": {"cell": {"a": 5.014, "c": 12.435}, "sites": [["Li", "6c", 0.0724, 0.4093, 0.4208], ["Sr", "3a", 0.4178, 0, "1/3"], ["Si", "3b", 0.2778, 0, "5/6"], ["O", "6c", 0.0352, 0.4856, 0.0602], ["O", "6c", 0.0679, 0.7612, 0.4963]], "relaxed_in": "r²SCAN", "starting_structure": "a calculated one from the Materials Project"}, "values": {"gap_slope_with_pressure_meV_per_GPa": 40.4, "gap_slope_with_log_volume_eV": -3.88, "least_direct_gap_slope_with_log_volume_eV": -4.46, "hydrostatic_bulk_modulus_GPa": 96.0}, "ground_state": {"method": "r²SCAN", "program": "dft", "energy_above_hull_meV_per_atom": 0, "band_gap_eV": 5.38, "magnetic_order": "none"}, "notes_on_the_results": {"notes": ["With 2% less and more volume (steps of 0.02 in ln V), and the shape and atoms relaxed, the pressure changes by +2.01 and −1.83 GPa, which is a bulk modulus of 96.0 GPa. Each 1% of volume changes a by 0.36% and c by 0.28%.", "The r²SCAN gap changes by +77 meV when squeezed and by −78 meV when stretched, so dE/d ln V is −3.88 eV and dE/dP is 40.4 meV per GPa.", "The least direct gap changes by +89 meV when squeezed and by −89 meV when stretched, so its dE/d ln V is −4.46 eV and its dE/dP is 46.5 meV per GPa."]}, "run_times": {"this_property": ["r²SCAN relaxation in a fixed cell, 5 runs (24 atoms, 144 k-points): from 12 s (4 steps) to 17 s (2 steps) on 16 vCPUs (AMD EPYC), summing to 72 s.", "r²SCAN single point with band energies, 3 runs (24 atoms, 50 k-points, bands at 15 k-points): 15 to 17 s each on 4 vCPUs (AMD EPYC), summing to 48 s.", "Together these used 22 vCPU-minutes."]}}